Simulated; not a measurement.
{"formula": "Rb2AuI", "space_group": "R-3m", "property": "refractive index and optical absorption", "method": {"name": "r²SCAN+rVV10 by independent particles, moved to HSE06's gap, without excitons, local fields, phonons or spin–orbit coupling", "program": "dft", "known_error": "In our tests on 54 crystals with direct gaps over 1.2 eV, it missed the refractive index measured below the gap by 3% on average, while Abbe numbers were about a quarter too high, and absorption near the edge was often only half the measured."}, "notes": ["The onsets share the error of HSE06's gap. In our tests on 150 semiconductors to which it gave 1 to 4 eV, HSE06 missed the measured gap by 0.3 eV on average, and was up to about 1 eV too narrow in ionic ones.", "Coordinates of k are in the reciprocal axes of the conventional cell.", "The remaining notes are on the crystal's structure and ground state.", "In our tests on compounds of Rh, Ir, Pd, Pt or Au with oxygen or a halogen, the gap in r²SCAN+rVV10 was typically 30 to 50% narrower than HSE06's, which may itself be too wide.", "With spin–orbit coupling a gap in r²SCAN+rVV10 is usually too narrow, so it needn't be nearer the real one than the gap without."], "values": {"refractive_index_at_long_wavelengths": 1.9, "electronic_permittivity": 3.61, "refractive_index_at_589_nm": 2.0, "refractive_index_at_589_nm_by_polarisation": {"across c": 2.01, "along c": 1.99}, "birefringence_at_long_wavelengths": 0.005, "birefringence_at_589_nm": 0.016, "abbe_number": 11, "onset_of_direct_absorption_at_1_per_μm_eV": 3.54, "onset_above_band_gap_eV": 0.05, "onset_of_direct_absorption_at_10_per_μm_eV": 3.68, "direct_absorption_at_589_nm_per_μm": 0, "efficiency_of_an_ideal_solar_cell_0.5_μm_thick_by_direct_absorption_percent": 1.1}, "structure": {"cell": {"a": 5.006, "c": 24.561}, "sites": [["Rb", "6c", 0, 0, 0.2551], ["Au", "3a", 0, 0, 0], ["I", "3b", 0, 0, 0.5]], "relaxed_in": "r²SCAN+rVV10", "starting_structure": "a calculated one from the Alexandria database"}, "ground_state": {"method": "r²SCAN+rVV10", "program": "dft", "energy_above_hull_meV_per_atom": 63, "magnetic_order": "none"}, "notes_on_the_results": {"notes": ["Every transition is moved up by 0.25 eV, which makes the least direct gap 3.54 eV, as in HSE06. The band gap in HSE06 is 3.50 eV, and without phonons nothing is absorbed between the two.", "The transition across r²SCAN+rVV10's least direct gap, at the zone-boundary point k = (0.5, 0, 0.5), is allowed: its Kane energy 2|p|²/m is 2.86 eV, as a mean over polarisations (4.1 across c and 0.44 along c).", "The polarisations' onsets lie close together: their spread, from where one reaches 1 per μm to where all do, is 0.07 eV.", "Up to 11 eV, the mean ε₂, smoothed by 0.1 eV, has peaks of 4.6 at 4.1 eV, 6.0 at 5.0 eV, 2.2 at 8.0 eV and 3.7 at 9.4 eV."]}, "run_times": {"this_property": ["HSE06 single point with band energies (4 atoms, 32 k-points, bands at 1 k-point): 13 s on 16 vCPUs (Intel Xeon).", "r²SCAN+rVV10 single point with independent-particle optics (4 atoms, 108 k-points, 57 bands, k·p interpolation between the k-points): 22 s on 4 vCPUs (Intel Xeon).", "r²SCAN+rVV10 single point with independent-particle optics (4 atoms, 108 k-points, 1 k-point for the optics, 12 empty bands): 24 s on 4 vCPUs (Intel Xeon).", "Together these used 6.5 vCPU-minutes."]}}